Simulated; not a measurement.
{"formula": "Hf6RuIn2", "space_group": "P-62m", "property": "Mössbauer parameters", "of": {"nucleus": "99Ru"}, "method": {"name": "r²SCAN", "program": "dft", "known_error": "In our tests its isomer shifts missed 11 measured ones by 0.06 mm/s on average, of a range of 1.9."}, "notes": ["The parameters are for atoms at rest. Velocities are for the γ ray of 89.4 keV. The coupling is eQVzz, for the excited level's tabulated quadrupole moment Q of +231 mb (Stone, IAEA, INDC(NDS)-0833, 2021).", "The isomer shift is against Ru metal, from the density at the nucleus by a straight line that is fitted to the measured shifts of 11 sites. Four of those are complex ions, which we calculated in salts of our own choice. We haven't compared this nucleus's calculated couplings with measured ones.", "Spin–orbit coupling is left out, which can move the gradients at and beside Hf and In. In our tests it moved some heavy elements' by next to nothing, and Bi's in Bi₂Se₃ by over half."], "values": {"sites": {"Ru": {"isomer_shift_mm_per_s": 0.19, "quadrupole_coupling_mm_per_s": 1.39, "Vzz_1e21_V_per_m2": 18.0, "asymmetry": 0, "Vzz_axis": "along c"}}}, "structure": {"cell": {"a": 8.133, "c": 3.336}, "sites": [["Hf", "3f", 0.3846, 0, 0], ["Hf", "3g", 0.747, 0, 0.5], ["Ru", "1a", 0, 0, 0], ["In", "2d", "1/3", "2/3", 0.5]], "relaxed_in": "r²SCAN", "starting_structure": "a calculated one from the Alexandria database"}, "ground_state": {"method": "r²SCAN", "program": "dft", "energy_above_hull_meV_per_atom": 48, "magnetic_order": "none"}, "notes_on_the_results": {"notes": ["By Löwdin's projections, Ru's d orbitals hold 7.38 electrons, and dxy + dx²−y² − (dxz + dyz)/2 − dz² is +0.03, with z along the axis of Vzz. These counts move charge from anions to cations, so they compare only between sites with like neighbours, and to about 0.03 electron. A positive imbalance makes Vzz more positive, but uneven p orbitals, which aren't counted, often outweigh it."]}, "run_times": {"this_property": ["r²SCAN single point with electric field gradients (9 atoms, 2,400 k-points): 44 s on 16 vCPUs (Intel Xeon).", "r²SCAN single point with electric field gradients (9 atoms, 1,216 k-points): 43 s on 4 vCPUs (AMD EPYC).", "r²SCAN single point (9 atoms, 540 k-points): 35 s on 4 vCPUs (AMD EPYC).", "Together these used 17 vCPU-minutes."]}}